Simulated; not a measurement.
{"material": "amorphous Zr₅₃La₄₇ oxynitride with 30% N", "family": "amorphous high-κ oxides", "design": {"base": "La", "second": "Zr", "second_percent": 53, "third": null, "third_percent": 0, "fourth": null, "fourth_percent": 0, "nitrogen": 30}, "nominal_atomic_percent": {"La": 18.54, "N": 18.16, "O": 42.38, "Zr": 20.91}, "method": "One cell of this glass, which learned potentials quenched from the melt and DFT then relaxed. One cell's values scatter about the glass's. Springs kept the hot anions from pairing. So fast a quench leaves more disorder than a real glass has, and the composition may really crystallise or unmix. VASP then calculated the cells in r²SCAN+rVV10 at one k-point, without spin. A cell counts as relaxed if no force is over 0.15 eV/Å. A learned potential proposes how the ions follow a strain or a field, and directions in which it slides are pinned. That can leave one cell's modulus a fifth too high. The moduli are Voigt's averages, an upper bound. Neighbours are counted within 1.32 times the cation's usual distance to its three nearest anions, and their means are over the cations. The mean bond length averages each kind of bond's median. The formation energy is from the elements' crystals and molecules, whose runs had their own cutoff and k-meshes, with no correction. The electrons' responses are plain r²SCAN's. The spectrum is of independent electrons on a finer mesh, with the empty bands raised by HSE06's shift. Tauc's line is fitted where α is 30,000 to 200,000 per cm, and no gap is given where it ends well below the cells' lowest transitions. The index is at 633 nm, from ε∞ in a finite field, with that spectrum's dispersion.", "check_against_measurements": {"summary": "Against measurements on dense films and bulk glasses of oxides and oxynitrides, this method's mean error, and its root-mean-square error in a change, were: density 1% low and 5% (45 cases); Young's modulus 18% low and 21% (29 cases); index 1% high and 3% (34 cases); dielectric constant κ 3% low and 37% (76 cases); Tauc gap 13% low and 23% (31 cases, and 1 with no value). Over amorphous materials of all sorts, they were 1% high and 2% for 50 bond lengths, and 1% high and 13% for 53 coordination numbers. No formation energy or thermal conductivity was compared.", "properties": {"density": {"bar": "met", "least_change_taken_as_resolved": "12%"}, "Young's modulus": {"bar": "missed, with an error in a change of 21% (23% among films), against a bar of 11% and 64% for predicting no change", "least_change_taken_as_resolved": "26%"}, "refractive index": {"bar": "missed, with an error in a change of 4.1% among films, against a bar of 3.5% and 19% for predicting no change", "least_change_taken_as_resolved": "7%"}, "dielectric constant κ": {"bar": "missed, with an error in a change of 37% (45% among films), against a bar of 15% and 90% for predicting no change", "least_change_taken_as_resolved": "57%"}, "Tauc gap": {"bar": "missed, with an error in a change of 23%, against a bar of 9% and 39% for predicting no change", "least_change_taken_as_resolved": "26%"}, "mean bond length": {"bar": "missed, with an error in a change of 2.7% among films, against a bar of 2% and 22% for predicting no change", "least_change_taken_as_resolved": "4%"}, "mean coordination number": {"bar": "missed, with an error in a change of 13% (15% among films), against a bar of 10% and 69% for predicting no change", "least_change_taken_as_resolved": "17%"}}}, "known_limit": "In the comparison with measurements, five of nine films with much La or Zr had a calculated κ of 1.6 to 1.8 times the measured one, though two of LaLuO₃ had a third too little. So a rise in κ that comes from adding either may not be real.", "atoms_in_the_cell": {"La": 18, "N": 18, "O": 42, "Zr": 21}, "density_g_per_cm3": 5.868, "youngs_modulus_gpa": 94.373, "mean_coordination": 6.154, "mean_bond_length_angstrom": 2.31, "formation_energy_ev_per_atom": -3.06, "static_dielectric_constant": 26.53, "refractive_index": 2.331, "tauc_gap_ev": 3.422, "bulk_modulus_gpa": 102.697, "shear_modulus_gpa": 35.035, "electronic_dielectric_constant": 5.134, "hse06_gap_between_levels_at_gamma_ev": 3.55, "failures": [], "structure_from_the_learned_potential": {"cubic_cell_side_angstrom": 11.491, "positions_angstrom": {"La": [[7.314, 2.132, 4.834], [7.088, 7.706, 5.133], [11.175, 8.447, 0.801], [8.03, 3.141, 10.005], [10.961, 9.081, 6.967], [1.79, 6.958, 8.67], [2.954, 11.266, 8.057], [3.435, 2.601, 4.532], [1.833, 3.188, 8.935], [3.712, 8.717, 0.28], [7.52, 6.57, 0.57], [4.917, 5.779, 2.852], [5.731, 8.61, 8.592], [1.467, 6.219, 3.925], [10.927, 1.592, 6.26], [9.04, 4.926, 3.488], [4.881, 5.274, 9.904], [9.393, 10.428, 4.082]], "N": [[5.692, 3.697, 6.025], [10.613, 11.049, 11.292], [5.316, 1.069, 3.516], [3.332, 10.484, 4.281], [9.99, 3.043, 2.04], [11.251, 0.532, 2.479], [4.562, 1.521, 0.562], [5.872, 6.519, 7.134], [7.901, 7.489, 9.628], [7.142, 10.373, 9.386], [2.997, 4.428, 10.903], [6.177, 0.717, 6.526], [9.162, 5.181, 11.065], [3.333, 4.888, 4.497], [7.485, 1.677, 0.349], [2.085, 10.205, 1.52], [6.677, 9.768, 3.94], [5.317, 10.519, 0.939]], "O": [[0.079, 10.84, 5.289], [4.099, 1.495, 9.277], [1.926, 9.141, 7.495], [2.467, 6.818, 6.408], [4.247, 10.319, 9.81], [7.525, 6.659, 3.019], [4.532, 7.364, 4.806], [10.252, 2.329, 10.849], [1.56, 1.679, 11.026], [1.213, 3.883, 1.53], [1.618, 7.585, 11.062], [0.409, 5.026, 10.257], [0.125, 3.663, 7.357], [9.376, 3.302, 5.484], [1.449, 8.469, 4.597], [9.236, 1.625, 8.411], [3.336, 1.86, 6.821], [4.222, 3.667, 2.149], [8.906, 4.826, 8.162], [11.0, 5.482, 4.722], [4.667, 9.72, 6.687], [8.349, 11.172, 2.135], [5.674, 7.813, 1.267], [11.072, 9.169, 2.914], [6.231, 3.905, 8.666], [0.752, 0.856, 8.352], [10.544, 8.157, 9.902], [11.338, 6.087, 1.408], [2.293, 1.495, 2.292], [9.115, 8.794, 5.742], [4.043, 7.426, 9.694], [2.915, 6.606, 1.879], [8.469, 8.825, 0.654], [6.268, 4.448, 0.258], [0.95, 2.536, 4.696], [3.291, 4.862, 8.069], [8.851, 0.443, 5.886], [10.954, 6.646, 7.639], [9.761, 10.554, 8.506], [8.382, 5.749, 5.669], [7.029, 3.679, 3.061], [6.643, 1.413, 9.053]], "Zr": [[9.633, 6.359, 9.405], [9.343, 1.131, 1.119], [10.71, 4.183, 0.331], [0.921, 0.191, 0.798], [10.666, 0.688, 9.56], [5.326, 10.944, 4.959], [6.107, 2.746, 1.475], [5.5, 0.348, 10.545], [4.099, 5.584, 6.249], [10.324, 4.947, 6.546], [7.057, 4.932, 7.033], [6.848, 9.653, 1.876], [8.758, 9.348, 10.128], [0.355, 2.448, 2.849], [1.238, 10.252, 3.631], [2.984, 2.834, 0.707], [1.76, 5.748, 0.436], [7.83, 0.201, 7.841], [4.051, 0.13, 2.163], [5.239, 2.25, 7.621], [3.187, 8.674, 5.663]]}}, "structure_relaxed_by_dft": {"cubic_cell_side_angstrom": 11.475, "positions_angstrom": {"La": [[7.302, 2.14, 4.793], [7.069, 7.714, 5.151], [11.155, 8.464, 0.831], [8.021, 3.133, 9.976], [10.942, 9.053, 6.999], [1.781, 6.933, 8.706], [2.984, 11.241, 8.028], [3.408, 2.565, 4.517], [1.863, 3.143, 8.849], [3.698, 8.692, 0.278], [7.518, 6.578, 0.55], [4.939, 5.757, 2.831], [5.751, 8.564, 8.609], [1.483, 6.223, 3.926], [10.903, 1.561, 6.266], [9.035, 4.964, 3.466], [4.861, 5.237, 9.89], [9.367, 10.394, 4.087]], "N": [[5.693, 3.713, 6.007], [10.574, 11.024, 11.287], [5.312, 1.077, 3.479], [3.306, 10.521, 4.35], [9.956, 3.055, 2.039], [11.21, 0.538, 2.483], [4.533, 1.506, 0.55], [5.861, 6.493, 7.136], [7.943, 7.471, 9.662], [7.173, 10.346, 9.341], [2.922, 4.441, 10.854], [6.134, 0.736, 6.504], [9.13, 5.156, 11.071], [3.293, 4.838, 4.49], [7.437, 1.643, 0.317], [2.08, 10.2, 1.556], [6.668, 9.75, 3.924], [5.306, 10.505, 0.936]], "O": [[0.038, 10.815, 5.302], [4.094, 1.538, 9.282], [1.982, 9.142, 7.478], [2.484, 6.793, 6.429], [4.273, 10.319, 9.776], [7.481, 6.665, 3.034], [4.515, 7.301, 4.782], [10.211, 2.335, 10.844], [1.498, 1.668, 10.982], [1.193, 3.884, 1.514], [1.611, 7.596, 11.074], [0.321, 5.157, 10.219], [0.111, 3.629, 7.364], [9.347, 3.307, 5.476], [1.484, 8.461, 4.599], [9.238, 1.62, 8.407], [3.313, 1.892, 6.827], [4.196, 3.661, 2.101], [8.92, 4.83, 8.165], [11.007, 5.43, 4.69], [4.783, 9.621, 6.629], [8.297, 11.205, 2.165], [5.66, 7.8, 1.23], [11.054, 9.132, 2.956], [6.239, 3.899, 8.654], [0.784, 0.814, 8.316], [10.588, 8.169, 9.834], [11.317, 6.101, 1.449], [2.269, 1.51, 2.263], [9.041, 8.847, 5.824], [4.044, 7.396, 9.703], [2.921, 6.594, 1.865], [8.49, 8.831, 0.673], [6.237, 4.443, 0.259], [0.938, 2.484, 4.702], [3.321, 4.799, 8.034], [8.822, 0.463, 5.854], [10.979, 6.629, 7.601], [9.782, 10.557, 8.491], [8.39, 5.773, 5.667], [6.99, 3.702, 3.042], [6.636, 1.405, 9.005]], "Zr": [[9.706, 6.319, 9.42], [9.318, 1.131, 1.123], [10.682, 4.165, 0.323], [0.901, 0.189, 0.813], [10.686, 0.695, 9.556], [5.323, 10.94, 4.938], [6.077, 2.731, 1.473], [5.51, 0.364, 10.52], [4.099, 5.543, 6.225], [10.325, 4.926, 6.526], [7.073, 4.934, 7.027], [6.845, 9.647, 1.869], [8.788, 9.336, 10.114], [0.341, 2.459, 2.855], [1.237, 10.247, 3.674], [2.948, 2.827, 0.668], [1.723, 5.756, 0.462], [7.836, 0.204, 7.814], [4.032, 0.129, 2.132], [5.223, 2.272, 7.598], [3.201, 8.636, 5.693]]}}, "run_times": ["melt and quench on the learned potential PET-MAD-S 1.6 (with VASP's single points, to correct its pressure), 6 runs (99 to 101 atoms): 7,338 to 7,930 s each on 4 vCPUs (AMD EPYC).", "r²SCAN+rVV10 relaxation in VASP, 6 runs (99 to 101 atoms): 747 to 2,180 s each on 16 vCPUs (AMD EPYC).", "r²SCAN response to a field in VASP, 4 runs (99 to 101 atoms): 4,077 to 5,957 s each on 16 vCPUs (AMD EPYC).", "r²SCAN+rVV10 force constants in VASP, 4 runs (99 to 101 atoms): 901 to 1,752 s each on 16 vCPUs (AMD EPYC, Intel Xeon).", "r²SCAN+rVV10 elastic constants in VASP, 5 runs (99 to 101 atoms): 1,180 to 4,144 s each on 16 vCPUs (AMD EPYC, Intel Xeon).", "HSE06 levels in VASP, 4 runs (99 to 101 atoms): 408 to 578 s each on 16 vCPUs (AMD EPYC).", "r²SCAN optical spectrum in VASP, 4 runs (99 to 101 atoms): 1,108 to 1,855 s each on 16 vCPUs (AMD EPYC, Intel Xeon).", "r²SCAN+rVV10 elastic constants in VASP, with no result: 2,363 s on 16 vCPUs (AMD EPYC)."]}